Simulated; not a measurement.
{"molecule": "Ga(MeCp)Me", "what": "The cross section and rate for the ionisation of methyl(methylcyclopentadienyl)gallium by electrons, with its polarisability, in the gas", "formula": "C7H10Ga", "ligands": {"MeCp": "methylcyclopentadienyl", "Me": "methyl"}, "about": "Each species is calculated as one molecule in vacuum, in its lowest form found. Molecules are chosen to fill series, and some have never been made.", "series": ["The ions of M(MeCp)Me, in the gas", "The ions of GaMeX, in the gas", "The ions of Ga(MeCp)Meₙ, in the gas"], "method": {"structure": "The lowest form found of the neutral, a doublet, from starts that the learned potential OrbMol-v2 proposed. It was relaxed in ωB97X-D3(BJ), in PySCF.", "cross_section": "The binary-encounter-Bethe (BEB) model of Kim and Rudd (Phys. Rev. A 50, 3954), a formula with no fitted constant, on the binding and kinetic energies of Hartree–Fock orbitals from PySCF 2.15.1. Those are in def2-TZVP. The level with the largest share (96%) of the orbital that ωB97X-D3(BJ)'s ion lacks is moved to ωB97M-V's vertical ionisation energy, as is any that lies above that, and the others keep Hartree–Fock's energies, which are often too deep. The rates depend strongly on those levels, so they're rougher than the peak. It's the total over all the ions that a collision gives, but leaves out excitation followed by autoionisation. Orbitals of like energies are listed together. Atoms beyond Ne have that basis uncontracted, and SBKJC core potentials, after Huo and Kim (Chem. Phys. Lett. 319, 576). Ionisation from those cores is left out.", "on_G₀W₀'s_levels": "The same sum, on ωB97X-D3(BJ)'s orbitals in that basis, with their binding energies from PySCF's G₀W₀ (density-fitted, by analytic continuation), and with no level moved. Each estimates a band of the photoelectron spectrum, without spin–orbit coupling, though beyond about 20 eV a real band often breaks up into satellites. Levels that DFT puts deeper than 40 eV only keep DFT's energies, and are marked so. A level's make-up is Löwdin's, in the free atoms' orbitals. Each spin has levels of its own, which only roughly stand for the ion's multiplets.", "dipole_and_polarisability": "ωB97M-V without its VV10 term, in PySCF, with all electrons in x2c-TZVPPall and diffuse functions. The polarisability is the electronic part alone, from the dipole in small static fields."}, "checks_against_measurements": ["On 13 measured peak cross sections of main-group molecules (etchants, CO2 and halides of Si, Ga, Ge and Sn), BEB on Hartree–Fock's levels is off by a mean of 1.54 Å² (20.6%), and it misses the limits that were set beforehand (20% in values, 50% in their differences, and 85% of those with the right sign). Its mean signed error is -9.8%, and its largest is 3.71 Å². Its differences between related molecules are 38% off, and 10 of the 11 that are clearly not zero have the right sign. On those 13, BEB on G₀W₀'s levels is off by 22.7%, and misses the limits too. On 7 more (alcohols, oxides of nitrogen and C2H2), which are too few to judge, the two are off by 12.5% and 20.6%, or 16.1% and 19.5% with a rough value for SiMe4.", "The rates, and the cross sections away from the peak, aren't checked.", "On 240 measured photoelectron bands up to 20 eV, of 50 small closed-shell molecules with no metal (matched in order), G₀W₀ is off by a mean of 0.24 eV (1.6%) and at most 1.0 eV, which passes the limit of 3% that was set beforehand. On 58 measured first bands of closed shells, many with heavy atoms, G₀W₀ is off by a mean of 0.15 eV (1.3%) and at most 0.5 eV, which passes the limit of 3% that was set beforehand. Radicals' aren't checked.", "On 16 measured polarisabilities (of hydrides, halides, three metallocenes and OsO4), ωB97M-V is off by a mean of 0.31 Å³ (3.6%), which passes the limit of 6% that was set beforehand, as do its trends. It had no case like this one, so this counts as unchecked."], "vertical_ionisation_energy_eV": {"ωB97M-V": 6.72, "PBE0-D3(BJ)": 6.68, "r²SCAN-D4": 6.76, "B2GP-PLYP-D3(BJ)": 6.62, "CCSD(T)": 6.67}, "Hartree–Fock_orbitals_[binding_eV,kinetic_eV,electrons]": [[7.1, 31.1, 1, "moved to the ionisation energy"], [8.1, 31.6, 1], [8.8, 28.6, 3], [11.0, 26.6, 1], [12.4, 29.0, 1], [13.5, 35.7, 2], [14.1, 38.6, 2], [14.5, 29.3, 3], [14.7, 26.4, 2], [14.8, 32.6, 4], [15.2, 25.1, 1], [15.8, 28.0, 2], [16.6, 23.1, 2], [18.4, 30.7, 2], [19.6, 33.7, 2], [20.1, 35.1, 2], [24.5, 37.9, 2], [24.6, 41.0, 1], [25.1, 37.7, 1], [25.9, 43.4, 2], [27.7, 39.9, 2], [31.1, 290.1, 2], [31.4, 347.7, 8], [32.2, 106.2, 2], [122.6, 166.7, 6], [178.6, 88.6, 2], [305.5, 435.9, 14]], "BEB_cross_section_Å²": {"8 eV": 0.223, "10 eV": 1.13, "12 eV": 2.26, "15 eV": 4.05, "20 eV": 8.15, "30 eV": 14.1, "50 eV": 18.9, "70 eV": 19.8, "100 eV": 19.2, "200 eV": 15.2, "500 eV": 9.04, "1000 eV": 5.55}, "its_peak": {"eV": 72, "Å²": 19.9}, "BEB_rate_coefficient_for_Maxwellian_electrons_m³_per_s": {"kT = 2 eV": {"value": 1.3e-15, "with_the_methods'_highest_and_lowest_ionisation_energies": [1.3e-15, 1.3e-15]}, "kT = 3 eV": {"value": 6.9e-15, "with_the_methods'_highest_and_lowest_ionisation_energies": [6.9e-15, 7.1e-15]}, "kT = 5 eV": {"value": 3.4e-14, "with_the_methods'_highest_and_lowest_ionisation_energies": [3.4e-14, 3.4e-14]}, "kT = 10 eV": {"value": 1.5e-13, "with_the_methods'_highest_and_lowest_ionisation_energies": [1.5e-13, 1.5e-13]}}, "on_G₀W₀'s_levels": {"G₀W₀_levels_[binding_eV,kinetic_eV,electrons,make-up]": [[6.8, 33.7, 1, "35% Ga 4s, 34% C 2p"], [8.1, 33.7, 1, "85% C 2p"], [8.5, 31.7, 2, "83% C 2p"], [8.7, 31.2, 1, "87% C 2p"], [10.6, 28.5, 1, "66% C 2p"], [11.4, 30.2, 1, "73% C 2p"], [12.4, 36.5, 2, "73% C 2p, 25% H 1s"], [12.7, 39.3, 2, "87% C 2p"], [13.3, 36.0, 4, "72% C 2p, 24% H 1s"], [13.8, 27.4, 4, "61% C 2p, 34% H 1s"], [14.0, 26.4, 2, "59% C 2p, 33% H 1s"], [14.6, 28.5, 2, "60% C 2p, 34% H 1s"], [15.0, 23.9, 2, "73% C 2p"], [16.5, 32.8, 2, "63% C 2p, 21% H 1s"], [17.6, 34.5, 3, "52% C 2p, 24% H 1s"], [17.8, 36.1, 1, "52% C 2p, 23% C 2s"], [21.4, 45.5, 3, "47% C 2s, 27% H 1s"], [22.0, 48.3, 1, "49% C 2s, 36% H 1s"], [22.1, 53.6, 2, "52% C 2s, 29% C 2p"], [23.8, 75.3, 2, "50% C 2s, 20% C 2p"], [25.3, 338.6, 10, "95% Ga 3d"], [26.9, 43.4, 2, "62% C 2s, 24% C 2p"], [104.6, 165.6, 6, "100% Ga 3p", "DFT's"], [155.5, 87.9, 2, "99% Ga 3s", "DFT's"], [279.5, 435.5, 14, "99% C 1s", "DFT's"]], "BEB_cross_section_Å²": {"8 eV": 0.2, "10 eV": 1.13, "12 eV": 2.28, "15 eV": 4.67, "20 eV": 9.5, "30 eV": 16.2, "50 eV": 21.3, "70 eV": 22.2, "100 eV": 21.4, "200 eV": 16.9, "500 eV": 10.0, "1000 eV": 6.17}, "its_peak": {"eV": 70, "Å²": 22.2}, "BEB_rate_coefficient_for_Maxwellian_electrons_m³_per_s": {"kT = 2 eV": 1.3e-15, "kT = 3 eV": 7.5e-15, "kT = 5 eV": 3.8e-14, "kT = 10 eV": 1.7e-13}, "agreement": "Its first level, at 6.77 eV, is 1% above ωB97M-V's vertical ionisation energy. Its peak is 12% above that on Hartree–Fock's levels, and its rate at kT = 3 eV is 9% above theirs."}, "in_ωB97M-V": {"dipole_moment_D": 0.93, "mean_polarisability_Å³": 17.5}, "atoms_in_ωB97X-D3(BJ)_Å": "Ga 0.000 0.000 0.000; C 2.179 0.849 0.142; C 1.206 1.890 0.213; C 0.974 2.971 -0.806; C 0.528 1.736 1.460; C 1.168 0.684 2.193; C 2.179 0.143 1.388; H 2.876 0.696 -0.684; H -0.075 3.303 -0.811; H 1.228 2.629 -1.821; H 1.601 3.850 -0.584; H -0.267 2.386 1.828; H 0.867 0.326 3.178; H 2.806 -0.716 1.630; C -1.136 0.467 -1.623; H -1.762 1.339 -1.377; H -0.471 0.719 -2.464; H -1.775 -0.383 -1.897", "run_times": ["ωB97X-D3(BJ) relaxations of a neutral species, with its vibrations, and its single points in four functionals and with spin–orbit coupling, and its ions at that structure, its Hartree–Fock orbitals and its dipole in small fields, in PySCF (18 atoms): 1,206 s on 8 vCPUs (AMD EPYC).", "ωB97X-D3(BJ) single points of a neutral and its cation, with the neutral's Hartree–Fock orbitals and G0W0 levels, in PySCF (18 atoms): 323 s on 8 vCPUs (AMD EPYC)."]}